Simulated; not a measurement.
{"formula": "MgGa2GeN4", "space_group": "I-42m", "property": "point defect", "of": {"defect": "interstitial H"}, "method": {"name": "HSE06 supercell at one k-point, with the atoms held where r²SCAN left them after a search in PBEsol, and corrected for its size", "program": "VASP 6.6.1, with our DFT code for the band gap and the permittivities, and pydefect 0.10.1 for the correction", "known_error": "Hydrogen's levels were 0.09 eV from measured ones on average in eight semiconductors, though in wide gaps it came out deep where a shallow state is also seen."}, "notes": ["Charges from +1 to −1 were calculated, in a supercell of 80 atoms whose images lie 9.9 Å apart. There, at one mean-value k-point, away from Γ, VASP relaxed ten defect structures with PBEsol, and then, with r²SCAN, the best at each charge that the defect held. A relaxation stops, often at its first step in the second functional, once it is predicted to gain under 4 meV more in the first or 8 meV in the second, and that gain is counted. One that runs out of steps may have up to 50 meV left. The size correction (after Kumagai and Oba) uses a static permittivity of 9.1 to 9.7 by axis.", "Only its likeliest places were calculated, so a lower one may have been missed. Only the nearest neighbours are listed, so longer bonds may be left out.", "The remaining notes are on the crystal's structure and ground state.", "The gap in r²SCAN is typically 20 to 30% too narrow, by our tests."], "caution": "Some of these results are doubtful; see the notes after them.", "structure": {"cell": {"a": 4.574, "c": 8.815}, "sites": [["Mg", "2a", 0, 0, 0], ["Ga", "4d", 0, 0.5, 0.25], ["Ge", "2b", 0, 0, 0.5], ["N", "8i", 0.2319, 0.2319, 0.3742]], "relaxed_in": "r²SCAN", "starting_structure": "a calculated one from the Alexandria database"}, "values": {"host_band_gap_eV": 3.43, "stable_charges": [1, -1], "transition_levels": [{"charges": "+1/-1", "above_valence_band_eV": 3.05, "below_conduction_band_eV": 0.38}]}, "ground_state": {"method": "r²SCAN", "program": "our DFT code", "energy_above_hull_meV_per_atom": 24, "magnetic_order": "none"}, "notes_on_the_results": {"notes": ["VASP then ran HSE06 on three of the defect's structures and on the perfect cell, with the atoms held. Those are the states that were stable in r²SCAN or might become so, and the hybrid hasn't tested any other charge. The valence-band top is the perfect cell's highest level, moved by r²SCAN's step from its k-point to the true top, and the gap of 3.4 eV is HSE06's by our DFT code.", "As the Fermi level rises through the gap, the defect's charge goes from +1 to −1. (+1/−1) lies 3.05 eV above the valence-band top and 0.38 eV below the conduction-band bottom. It takes more than one electron at once (negative U), and there the charge 0 lies 0.34 eV higher by a hydrogen-like estimate.", "Counting from the valence-band top, the study from r²SCAN's energies, in the same gap, has (+1/−1) at 2.96 eV.", "At a charge of +1, it has 1 N at 1.03 Å. At a charge of −1, it has 1 Mg at 1.85 Å, 1 Ge at 1.85 Å and 2 Ga at 1.87 Å.", "HSE06 often makes so wide a gap too narrow, by a few tenths of an eV or, in the widest, by over 2 eV, so levels may lie further from one edge or both than is given, and one just inside the true gap may be missed."]}, "run_times": {"this_property": ["Our DFT code, r²SCAN single point (8 atoms, 5×5×5 k-mesh): 6 s on 4 vCPUs (AMD EPYC).", "Our DFT code, HSE06 single point with band energies (8 atoms, 5×5×5 k-mesh, bands at 1 k-point): 22 s on 16 vCPUs (AMD EPYC).", "Our DFT code, r²SCAN single point with band energies (8 atoms, 245 k-points, bands at 4 k-points): 7 s on 4 vCPUs (AMD EPYC).", "Our DFT code, r²SCAN DFPT Γ-point phonons, permittivity and Born charges with their ground state (8 atoms, 147 k-points, further k-points of its own for the field's response): 18 s on 16 vCPUs (AMD EPYC).", "pydefect, finite-size charge corrections, 12 runs: 2 to 3 s each on 4 vCPUs (AMD EPYC), summing to 30 s.", "Its runs, timed or not, include those on the perfect crystal, and the semilocal search for the defect's structures."]}}